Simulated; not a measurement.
{"formula": "Cu3P4S3Br3", "space_group": "Pnma", "property": "point defect", "of": {"defect": "S vacancy", "site": ["S", "4c", 0.4415, 0.25, 0.3818]}, "method": {"name": "HSE06 supercell at one k-point, with the atoms held where r²SCAN left them after a search in PBEsol, and corrected for its size", "program": "VASP 6.6.1, with our DFT code for the band gap and the permittivities, and pydefect 0.10.1 for the correction", "known_error": "Seven anion vacancies' levels were 0.5 eV from measured ones on average."}, "notes": ["The remaining notes are on the crystal's structure and ground state.", "r²SCAN binds monovalent Cu in halides too weakly against divalent Cu and the metal, by 0.3 to 0.5 eV for each Cu atom in our tests against measurement. So it makes the real CuCl, CuBr and CuI unstable, and halides with less Cu too stable.", "r²SCAN puts Cu's and Ag's filled d levels too high, so such a compound's gap is typically 0.6 to 1.1 eV too narrow, and can close."], "caution": "Some of these results are doubtful; see the notes after them.", "values": {"host_band_gap_eV": 2.71, "stable_charges": [0, -1, -2], "transition_levels": [{"charges": "0/-1", "above_valence_band_eV": 2.1, "below_conduction_band_eV": 0.61}, {"charges": "-1/-2", "above_valence_band_eV": 2.63, "below_conduction_band_eV": 0.08}]}, "structure": {"cell": {"a": 18.899, "b": 9.852, "c": 6.611}, "sites": [["Cu", "4c", 0.1335, 0.25, -0.0224], ["Cu", "8d", 0.1843, 0.0172, 0.4688], ["P", "4c", 0.0232, 0.25, 0.8982], ["P", "4c", 0.3508, 0.25, 0.5622], ["P", "8d", 0.1147, 0.6345, 0.3373], ["S", "4c", 0.4415, 0.25, 0.3818], ["S", "8d", 0.0086, 0.5856, 0.2837], ["Br", "4c", 0.1566, 0.25, 0.3414], ["Br", "8d", 0.1959, 0.0488, 0.836]], "relaxed_in": "r²SCAN", "starting_structure": "a calculated one from the Materials Project"}, "ground_state": {"method": "r²SCAN", "program": "our DFT code", "energy_above_hull_meV_per_atom": 14, "magnetic_order": "none"}, "notes_on_the_results": {"notes": ["Charges from +2 to −2 were calculated, in a supercell of 104 atoms whose images lie 11.9 Å apart. There, at one mean-value k-point, away from Γ, VASP relaxed 16 defect structures with PBEsol, and then, with r²SCAN, the best at each charge that the defect held. A relaxation stops, often at its first step in the second functional, once it is predicted to gain under 4 meV more in the first or 8 meV in the second, and that gain is counted. One that runs out of steps may have up to 50 meV left. The size correction (after Kumagai and Oba) uses a static permittivity of 5.8 to 7.4 by axis. Of two sites it is on the one that is lowest at a charge of 0, by 0.19 eV in PBEsol. Its other charges were started only there, and on another site its levels may differ.", "VASP then ran HSE06 on three of the defect's structures and on the perfect cell, with the atoms held. Those are the states that were stable in r²SCAN or might become so, and the hybrid hasn't tested any other charge. The valence-band top is the perfect cell's highest level, moved by r²SCAN's step from its k-point to the true top, and the gap of 2.7 eV is HSE06's by our DFT code.", "As the Fermi level rises through the gap, the defect's charge goes from 0 to −1, then −2. (0/−1) lies 2.10 eV above the valence-band top and 0.61 eV below the conduction-band bottom. (−1/−2) lies 2.63 eV above the valence-band top and 0.08 eV below the conduction-band bottom. No positive state was found to be stable in the gap.", "Counting from the valence-band top, the study from r²SCAN's energies, in the same gap, has (0/−1) at 1.97 eV; (−1/−2) at 2.51 eV.", "At a charge of 0, its 2 nearest P (at first 2.09 to 2.12 Å away) move by up to 0.1 Å outwards and 0.7 Å inwards, and two P have formed a bond of 2.32 Å. At a charge of −1, with one unpaired electron and 58% of the atoms' spin on two P, its 2 nearest P (at first 2.09 to 2.12 Å away) move by up to 0.4 Å inwards. At a charge of −2, its 2 nearest P (at first 2.09 to 2.12 Å away) move by up to 0.1 Å outwards and 0.2 Å inwards.", "That near the conduction-band bottom, and at so high a charge, (−1/−2) may not lie in the gap at all, given the error of the correction for the cell's size.", "In the study in r²SCAN, the last electron at a charge of −2 is bound hardly more deeply, if at all, than one that traps itself in the perfect crystal, which gains 0.34 eV with its self-interaction avoided. So it may belong or pass to the host, and that charge may not be stable. HSE06 often makes so wide a gap too narrow, by a few tenths of an eV or, in the widest, by over 2 eV, so levels may lie further from one edge or both than is given, and one just inside the true gap may be missed."]}, "run_times": {"this_property": ["Our DFT code, r²SCAN single point (52 atoms, 8 k-points): 27 s on 4 vCPUs (AMD EPYC).", "Our DFT code, HSE06 single point with band energies (52 atoms, 4 k-points, bands at 1 k-point): 3.5 min on 32 vCPUs (AMD EPYC).", "Our DFT code, r²SCAN single point with band energies (52 atoms, 30 k-points, bands at 4 k-points): 26 s on 16 vCPUs (AMD EPYC).", "Our DFT code, r²SCAN DFPT Γ-point phonons, permittivity and Born charges with their ground state (52 atoms, 12 k-points, further k-points of its own for the field's response): 5.8 min on 16 vCPUs (AMD EPYC).", "pydefect, finite-size charge corrections, 16 runs: 2 to 3 s each on 4 vCPUs, summing to 37 s.", "Its runs, timed or not, include those on the perfect crystal, and the semilocal search for the defect's structures."]}}